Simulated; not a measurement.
{"series": "Core levels after a step on bare TiN(100): Hf(NMe₂)₄ loses one NMe₂ after another, the first as it arrives from the gas", "what_changes": "the number of ligands already lost", "about": "These values are gathered from the members' own records, and the series may have further members that aren't given here. A pair of members is compared in the methods that have both. The methods disagree on it if two put it in opposite orders, each by more than any stated margin, and it's otherwise too close to tell if one is within that margin. Signs are counted likewise. A percentage is null where the mean size is within the margin. Agreement between methods doesn't show that they're right.", "quantities": [{"quantity": "Hf 4f7/2 binding energy from the Fermi level, in eV", "methods_and_checks": ["Plane-wave PAW DFT in VASP 6.6.1, as the difference of total energies with and without a core hole, corrected on a surface for the hole's periodic images. Each functional takes the same structure, which r²SCAN+rVV10 in our DFT code relaxed, mostly from a learned potential's proposal. Each element's binding energies are tied to one measured line, so the functionals' agreement on their size shows little, and it's their changes between members that test them. The runs have a frozen core, and on our test molecules r²SCAN's 2p shifts of Al, Si, P and S were on average 6 to 7% larger than all-electron PySCF's, by up to 0.6 eV, and some metals' were off by as large a share or more. A small shift whose initial- and final-state parts nearly cancel can be off by a larger one. A member with unlike atoms of an element gives the sort that its note names. Unless the quantity names an element, that atom can be of another element from one member to the next, as the one that binds comes first. Outside metals each face has its own zero, its vacuum level, so a change of binding energy between faces includes that of their potentials, and spectra wouldn't show it as it stands. Members can differ in their site and coverage, and their own records have the known errors."], "members": [{"member": "0", "note": "4f7/2 of Hf in C6H18HfN3, bonded to 3 N, and to N of the surface; its own record has a doubt; its sort is unchecked against measurements", "r²SCAN": 15.53, "RPBE": 15.39, "PBEsol": 15.27}, {"member": "1", "note": "4f7/2 of Hf in C4H12HfN2, bonded to 2 N, and to N of the surface; its own record has a doubt; its sort is unchecked against measurements", "r²SCAN": 14.79, "RPBE": 14.74, "PBEsol": 14.69}], "agreement": {"margin": 0.1, "all methods": {"on_each_member's_sign": {"agree": 2, "disagree": 0}, "on_each_pair's_order": {"agree": 1, "disagree": 0}}, "RPBE against r²SCAN": {"on_each_member's_sign": {"agree": 2, "disagree": 0}, "on_each_pair's_order": {"agree": 1, "disagree": 0}, "mean_difference": -0.095, "mean_absolute_difference_as_percent_of_the_mean_size": 0.6, "mean_absolute_difference_in_changes_between_members_as_percent_of_their_mean_size": 12.2}, "PBEsol against r²SCAN": {"on_each_member's_sign": {"agree": 2, "disagree": 0}, "on_each_pair's_order": {"agree": 1, "disagree": 0}, "mean_difference": -0.18, "mean_absolute_difference_as_percent_of_the_mean_size": 1.2, "mean_absolute_difference_in_changes_between_members_as_percent_of_their_mean_size": 21.6}}}, {"quantity": "N 1s binding energy from the Fermi level, in eV", "methods_and_checks": ["Plane-wave PAW DFT in VASP 6.6.1, as the difference of total energies with and without a core hole, corrected on a surface for the hole's periodic images. Each functional takes the same structure, which r²SCAN+rVV10 in our DFT code relaxed, mostly from a learned potential's proposal. Each element's binding energies are tied to one measured line, so the functionals' agreement on their size shows little, and it's their changes between members that test them. The runs have a frozen core, and on our test molecules r²SCAN's 2p shifts of Al, Si, P and S were on average 6 to 7% larger than all-electron PySCF's, by up to 0.6 eV, and some metals' were off by as large a share or more. A small shift whose initial- and final-state parts nearly cancel can be off by a larger one. A member with unlike atoms of an element gives the sort that its note names. Unless the quantity names an element, that atom can be of another element from one member to the next, as the one that binds comes first. Outside metals each face has its own zero, its vacuum level, so a change of binding energy between faces includes that of their potentials, and spectra wouldn't show it as it stands. Members can differ in their site and coverage, and their own records have the known errors."], "members": [{"member": "0", "note": "1s of N in C2H6N, bonded to 2 C, and to Ti of the surface; its own record has a doubt; its sort is unchecked against measurements. With a hole in every cell the work function is under 2 eV, so the species probably draws too many electrons.", "r²SCAN": 398.01, "RPBE": 397.96, "PBEsol": 398.07}, {"member": "1", "note": "1s of N in C2H6N, bonded to 2 C, and to 2 Ti of the surface; its own record has a doubt; its sort is unchecked against measurements", "r²SCAN": 397.84, "RPBE": 397.82, "PBEsol": 397.97}], "agreement": {"margin": 0.1, "all methods": {"on_each_member's_sign": {"agree": 2, "disagree": 0}, "on_each_pair's_order": {"agree": 0, "disagree": 0, "too_close_to_tell": 1}}, "RPBE against r²SCAN": {"on_each_member's_sign": {"agree": 2, "disagree": 0}, "on_each_pair's_order": {"agree": 1, "disagree": 0}, "mean_difference": -0.035, "mean_absolute_difference_as_percent_of_the_mean_size": 0.0, "mean_absolute_difference_in_changes_between_members_as_percent_of_their_mean_size": 17.6}, "PBEsol against r²SCAN": {"on_each_member's_sign": {"agree": 2, "disagree": 0}, "on_each_pair's_order": {"agree": 0, "disagree": 0, "too_close_to_tell": 1}, "mean_difference": 0.095, "mean_absolute_difference_as_percent_of_the_mean_size": 0.0, "mean_absolute_difference_in_changes_between_members_as_percent_of_their_mean_size": 41.2}}}, {"quantity": "C 1s binding energy from the Fermi level, in eV", "methods_and_checks": ["Plane-wave PAW DFT in VASP 6.6.1, as the difference of total energies with and without a core hole, corrected on a surface for the hole's periodic images. Each functional takes the same structure, which r²SCAN+rVV10 in our DFT code relaxed, mostly from a learned potential's proposal. Each element's binding energies are tied to one measured line, so the functionals' agreement on their size shows little, and it's their changes between members that test them. The runs have a frozen core, and on our test molecules r²SCAN's 2p shifts of Al, Si, P and S were on average 6 to 7% larger than all-electron PySCF's, by up to 0.6 eV, and some metals' were off by as large a share or more. A small shift whose initial- and final-state parts nearly cancel can be off by a larger one. A member with unlike atoms of an element gives the sort that its note names. Unless the quantity names an element, that atom can be of another element from one member to the next, as the one that binds comes first. Outside metals each face has its own zero, its vacuum level, so a change of binding energy between faces includes that of their potentials, and spectra wouldn't show it as it stands. Members can differ in their site and coverage, and their own records have the known errors."], "members": [{"member": "0", "note": "1s of C in C6H18HfN3, bonded to 3 H and N; its own record has a doubt; its sort is unchecked against measurements. With a hole in every cell the work function is under 2 eV, so the species probably draws too many electrons.", "r²SCAN": 286.72, "RPBE": 286.59, "PBEsol": 286.5}, {"member": "1", "note": "1s of C in C2H6N, bonded to 3 H and N; the mean of 1 at 285.33 and 3 at 285.83 in r²SCAN; its own record has a doubt; its sort is unchecked against measurements. With a hole in every cell the work function is under 2 eV, so the species probably draws too many electrons.", "r²SCAN": 285.7, "RPBE": 285.63, "PBEsol": 285.57}], "agreement": {"margin": 0.1, "all methods": {"on_each_member's_sign": {"agree": 2, "disagree": 0}, "on_each_pair's_order": {"agree": 1, "disagree": 0}}, "RPBE against r²SCAN": {"on_each_member's_sign": {"agree": 2, "disagree": 0}, "on_each_pair's_order": {"agree": 1, "disagree": 0}, "mean_difference": -0.1, "mean_absolute_difference_as_percent_of_the_mean_size": 0.0, "mean_absolute_difference_in_changes_between_members_as_percent_of_their_mean_size": 5.9}, "PBEsol against r²SCAN": {"on_each_member's_sign": {"agree": 2, "disagree": 0}, "on_each_pair's_order": {"agree": 1, "disagree": 0}, "mean_difference": -0.175, "mean_absolute_difference_as_percent_of_the_mean_size": 0.1, "mean_absolute_difference_in_changes_between_members_as_percent_of_their_mean_size": 8.8}}}, {"quantity": "shift from the substrate's own line, of a surface atom that the species has changed, in eV", "methods_and_checks": ["Plane-wave PAW DFT in VASP 6.6.1, as the difference of total energies with and without a core hole, corrected on a surface for the hole's periodic images. Each functional takes the same structure, which r²SCAN+rVV10 in our DFT code relaxed, mostly from a learned potential's proposal. Each element's binding energies are tied to one measured line, so the functionals' agreement on their size shows little, and it's their changes between members that test them. The runs have a frozen core, and on our test molecules r²SCAN's 2p shifts of Al, Si, P and S were on average 6 to 7% larger than all-electron PySCF's, by up to 0.6 eV, and some metals' were off by as large a share or more. A small shift whose initial- and final-state parts nearly cancel can be off by a larger one. A member with unlike atoms of an element gives the sort that its note names. Unless the quantity names an element, that atom can be of another element from one member to the next, as the one that binds comes first. Outside metals each face has its own zero, its vacuum level, so a change of binding energy between faces includes that of their potentials, and spectra wouldn't show it as it stands. Members can differ in their site and coverage, and their own records have the known errors."], "members": [{"member": "0", "note": "2p3/2 of surface Ti bonded to 5 N, and to N of the species; the mean of 2 at -0.04 and 1 at 0.51 in r²SCAN; its own record has a doubt; its sort is unchecked against measurements", "r²SCAN": 0.14, "RPBE": 0.1, "PBEsol": 0.09}, {"member": "1", "note": "2p3/2 of surface Ti bonded to 5 N, and to N of the species; its own record has a doubt; its sort is unchecked against measurements", "r²SCAN": 0.13, "RPBE": 0.08, "PBEsol": 0.09}], "agreement": {"margin": 0.1, "all methods": {"on_each_member's_sign": {"agree": 0, "disagree": 0, "too_close_to_tell": 2}, "on_each_pair's_order": {"agree": 0, "disagree": 0, "too_close_to_tell": 1}}, "RPBE against r²SCAN": {"on_each_member's_sign": {"agree": 0, "disagree": 0, "too_close_to_tell": 2}, "on_each_pair's_order": {"agree": 0, "disagree": 0, "too_close_to_tell": 1}, "mean_difference": -0.045, "mean_absolute_difference_as_percent_of_the_mean_size": 33.3, "mean_absolute_difference_in_changes_between_members_as_percent_of_their_mean_size": null}, "PBEsol against r²SCAN": {"on_each_member's_sign": {"agree": 0, "disagree": 0, "too_close_to_tell": 2}, "on_each_pair's_order": {"agree": 0, "disagree": 0, "too_close_to_tell": 1}, "mean_difference": -0.045, "mean_absolute_difference_as_percent_of_the_mean_size": 33.3, "mean_absolute_difference_in_changes_between_members_as_percent_of_their_mean_size": null}}}]}